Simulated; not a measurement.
{"formula": "Mg6AgAu", "space_group": "P-6m2", "property": "relaxed structure and formation energy", "method": {"name": "r²SCAN", "program": "dft", "known_error": "On alloys and other crystals with few anions or none in our tests, it missed measured formation enthalpies by 0.05 eV per atom and volumes by 1.5% on average. Its competing phases and elements may have used any of our builds. Put on one zero, their energies agreed within 0.13 meV per atom in nine of ten, but about one magnetic run in fifty ended in another state."}, "notes": ["A learned potential took the relaxation's first steps, and DFT finished it. No distortion of lower symmetry was looked for, except any that an order of spins or orbitals brings, so the crystal may be unstable against one.", "The values with spin–orbit coupling rest on a further run, with no atom moved. All the others leave it out.", "The hull is built from a list of measured and predicted phases of these elements, in the same method. Most of those were relaxed by a learned potential and then loosely by DFT, which in a few left the potential's cell as it was.", "In our tests the cohesive energies of 22 transition metals missed by 0.4 eV per atom on average, and a compound carries its elements' errors in proportion.", "The states at the Fermi level are averaged over about 0.1 eV.", "A label such as Mg1 counts that element's sites, in the structure's order.", "The formation energy is relative to hcp Mg, fcc Ag and fcc Au.", "Our list of phases has no other structure of this formula, so none was compared."], "structure": {"cell": {"a": 6.087, "c": 4.822}, "sites": [["Mg", "3j", 0.4941, 0.5059, 0], ["Mg", "3k", 0.8382, 0.1618, 0.5], ["Ag", "1a", 0, 0, 0], ["Au", "1d", "1/3", "2/3", 0.5]], "relaxed_in": "r²SCAN", "before_relaxation": {"source": "a calculated one from the Open Quantum Materials Database", "space_group": "P-6m2", "cell": {"a": 6.098, "c": 4.87}, "sites": [["Mg", "3j", 0.4951, 0.5049, 0], ["Mg", "3k", 0.8375, 0.1625, 0.5], ["Ag", "1a", 0, 0, 0], ["Au", "1d", "1/3", "2/3", 0.5]]}}, "values": {"formation_energy_eV_per_atom": -0.238, "energy_above_hull_meV_per_atom": 44, "cohesive_energy_eV_per_atom": 2.31, "band_gap_eV": 0.0, "states_at_fermi_level_per_eV_per_atom": 0.29, "unenhanced_sommerfeld_coefficient_mJ_per_K2_per_mol_of_atoms": 0.69, "density_g_per_cm3": 4.84, "volume_Å3_per_atom": 19.34, "magnetic_order": "none", "formation_energy_with_spin_orbit_eV_per_atom": -0.244, "band_gap_with_spin_orbit_eV": 0.0, "states_at_fermi_level_with_spin_orbit_per_eV_per_atom": 0.29, "dimensions_of_bonding": 3, "is_polar": false, "nearest_neighbours_Å": {"Mg–Mg": 2.94, "Mg–Ag": 2.95, "Mg–Au": 2.95}, "neighbours": {"Mg1": "8 Mg (2 at 2.94, 4 at 3.02 and 2 at 3.15 Å), 2 Au at 2.95 Å and 2 Ag at 3.04 Å [anticuboctahedron]", "Mg2": "2 Ag at 2.95 Å, 8 Mg (2 at 2.96, 4 at 3.02 and 2 at 3.13 Å) and 2 Au at 3.04 Å [anticuboctahedron]", "Ag": "12 Mg (6 at 2.95 and 6 at 3.04 Å) [anticuboctahedron]", "Au": "12 Mg (6 at 2.95 and 6 at 3.04 Å) [anticuboctahedron]"}, "lowest_mixture_of_other_formulas": [{"formula": "Mg3Au", "space_group": "P6_3cm", "share_of_atoms": 0.5, "formation_energy_eV_per_atom": -0.434, "structure_is_from": "the Materials Project"}, {"formula": "Mg26Ag7", "space_group": "Fm-3", "share_of_atoms": 0.344, "formation_energy_eV_per_atom": -0.117, "structure_is_from": "the Materials Project"}, {"formula": "Mg2Ag", "space_group": "Fd-3m", "share_of_atoms": 0.156, "formation_energy_eV_per_atom": -0.16, "structure_is_from": "Alexandria"}], "energy_above_that_mixture_meV_per_atom": 44}, "notes_on_the_results": {"notes": ["No moments survive from a start with parallel spins."]}, "run_times": {"relaxation_and_ground_state": ["The learned potential PET-MAD, first guess at the structure, which DFT may not use (8 atoms): 11 s on 4 vCPUs (AMD EPYC).", "r²SCAN single point, 4 runs (8 atoms): from 8 s (288 k-points, light settings) to 16 s (288 k-points, spin-polarised, light settings) on 4 vCPUs, summing to 49 s.", "r²SCAN relaxation (8 atoms, 288 k-points, 4 steps): 19 s on 4 vCPUs (AMD EPYC).", "r²SCAN relaxation (8 atoms, 640 k-points, 5 steps): 16 s on 16 vCPUs (AMD EPYC).", "r²SCAN single point with band energies (8 atoms, 392 k-points, bands at 148 k-points): 23 s on 4 vCPUs (AMD EPYC).", "r²SCAN single point with density of states (8 atoms, 150 k-points, 1,200-point k-mesh for the density of states): 21 s on 4 vCPUs (AMD EPYC).", "r²SCAN+SOC single point with density of states (8 atoms, 150 k-points, 1,200-point k-mesh for the density of states): 17 s on 16 vCPUs (AMD EPYC).", "Together these used 17 vCPU-minutes."]}}